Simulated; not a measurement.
{"formula": "K2Fe2O(C2O4)2Cl2·4H2O", "space_group": "Fdd2", "property": "magnetic ordering temperature, exchange couplings and magnons", "method": {"name": "r²SCAN+U+rVV10 (U = 2.5 eV on Fe) fit to collinear orders' energies, with a classical Monte Carlo", "program": "The DFT code and UppASD 6.0.2", "known_error": "On oxides and fluorides with a U it was mostly too low, and came within a quarter of the measured ordering temperature for 7 of 9 in our first test but only 1 of 11 in a second, where it gave 0.1 to 2 times the measured one, and it was far too high for a ferromagnetic iodide."}, "notes": ["The couplings are from the energies of collinear orders, with the relaxed crystal held. 10 runs were made, in cells of up to 124 atoms. The k-meshes have 8 to 12 points.", "The magnons are from linear spin-wave theory without anisotropy.", "The Curie–Weiss temperature is much rougher than an ordering temperature, and can have the wrong sign where couplings compete.", "A coupling's neighbours are the number of such pairs that an atom of its first site has, on average.", "With the same couplings, quantum spins S would have mean-field and Curie–Weiss temperatures (S + 1)/S times as large as these classical ones.", "With a U the couplings and magnons may still be too strong. Classical spins order too low, which can hide that in the temperature.", "The remaining notes are on the crystal's structure and ground state.", "In our tests on oxides, the gap in r²SCAN with a U missed measured ones by 0.5 eV on average, and was about as often too wide as too narrow.", "r²SCAN+U+rVV10 can choose the wrong magnetic order, or give one to a crystal that really has none."], "structure": {"cell": {"a": 15.082, "b": 23.925, "c": 8.35}, "sites": [["K", "16b", 0.0238, 0.0788, 0], ["Fe", "16b", 0.0703, 0.4462, 0.893], ["H", "16b", 0.0233, 0.3027, 0.3624], ["H", "16b", 0.083, 0.2302, 0.1727], ["H", "16b", 0.1182, 0.491, 0.2637], ["H", "16b", 0.0812, 0.3042, 0.5124], ["C", "16b", 0.0458, 0.11, 0.6023], ["C", "16b", 0.059, 0.1383, 0.4389], ["O", "8a", 0, 0, 0.3078], ["O", "16b", 0.0102, 0.4289, 0.108], ["O", "16b", 0.0152, 0.1193, 0.3242], ["O", "16b", 0.0666, 0.3258, 0.4177], ["O", "16b", 0.0918, 0.128, 0.7155], ["O", "16b", 0.1092, 0.4883, 0.3782], ["O", "16b", 0.1131, 0.1783, 0.4334], ["Cl", "16b", 0.0721, 0.2574, 0.7545]], "relaxed_in": "r²SCAN+U+rVV10 (U = 2.5 eV on Fe)", "starting_structure": "a measured one from the Crystallography Open Database"}, "values": {"neel_temperature_K": 78, "mean_field_temperature_K": 613, "curie_weiss_temperature_K": -621, "model_keeps_the_order": true, "magnon_bandwidth_meV": 38, "fastest_magnon_speed_km_per_s": 17, "slowest_magnon_speed_km_per_s": 6.6, "mean_spins_with_what_they_induce_μB": {"Fe": 5.0}, "chief_couplings": [{"pair": "Fe–Fe", "distance_Å": 3.33, "neighbours": 1, "spins": "opposed", "J_meV": -141.9}, {"pair": "Fe–Fe", "distance_Å": 5.49, "neighbours": 2, "spins": "opposed", "J_meV": -8.7}, {"pair": "Fe–Fe", "distance_Å": 6.55, "neighbours": 2, "spins": "parallel", "J_meV": -0.5}, {"pair": "Fe–Fe", "distance_Å": 7.31, "neighbours": 2, "spins": "opposed", "J_meV": -0.08}]}, "ground_state": {"method": "r²SCAN+U+rVV10", "program": "dft", "energy_above_hull_meV_per_atom": 72, "magnetic_order": "antiferromagnetic"}, "notes_on_the_results": {"notes": ["They are fitted to E = −Σ J e·e over pairs of unit vectors, so a positive J favours parallel spins. There are 4 couplings, out to 7.3 Å, which take in those of longer bonds. The fit misses the energies by 0.01 meV per spin, where those energies span 160 meV per spin.", "All of one atom's couplings add up to: Fe +158 meV. In such a sum each counts as positive where it favours this order. In the model, parallel spins lie 159 meV per spin above this order, with the structure held.", "In the model this order is stable against every small turn, so no spiral, canting or other order lies lower."]}, "run_times": {"this_property": ["r²SCAN+U+rVV10 single point, 10 runs (spin-polarised): from 25 s (62 atoms, 12 k-points) to 57 s (124 atoms, 9 k-points) on 16 vCPUs (AMD EPYC), summing to 6.8 min.", "UppASD, classical Heisenberg Monte Carlo temperature scan with the model's ground state and spin waves (4 spins and 14 couplings per cell, supercells of some thousands of spins): 26 s on 16 vCPUs (AMD EPYC).", "Together these used 1.9 vCPU-hours."]}}